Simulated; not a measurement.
{"formula": "Fe2Ni9Sn", "space_group": "P4/mmm", "property": "plasma frequency and Fermi velocity", "method": {"name": "r²SCAN", "program": "The DFT code and BoltzTraP2 26.3.1", "known_error": "In our tests on 28 metals, its plasma frequencies missed the measured ones by 13% in the median and were mostly too high, most of all in the magnets Fe and FeSn, at 1.7 and 2.6 times the measured."}, "notes": ["BoltzTraP2 interpolated the bands from 945 irreducible k-points. The sums over the Fermi surface are at 300 K, without spin–orbit coupling. The plasma frequency is Drude's, unscreened. All electrons are taken to have one mean free path λ, which isn't calculated. Correlations that make electrons heavier are left out.", "These are the figures of the magnetic order that is given, and can change much with that order.", "The remaining notes are on the crystal's structure and ground state.", "r²SCAN puts the magnetic metals Cr, Fe and Co too low in energy beside many of their compounds, so one that has been made can seem unstable, most of all where that element is among its competing phases.", "r²SCAN can give a metal moments that are too large, or that the real one lacks, and can choose the wrong order."], "caution": "The crystal's structure or ground state is in some doubt; see the notes after the results.", "structure": {"cell": {"a": 3.587, "c": 10.673}, "sites": [["Fe", "2g", 0, 0, 0.3394], ["Ni", "1c", 0.5, 0.5, 0], ["Ni", "2e", 0, 0.5, 0.5], ["Ni", "2h", 0.5, 0.5, 0.3389], ["Ni", "4i", 0, 0.5, 0.1811], ["Sn", "1a", 0, 0, 0]], "relaxed_in": "r²SCAN", "starting_structure": "a calculated one from the Alexandria database"}, "values": {"plasma_frequency_eV": 4.3, "rms_fermi_velocity_1e5_m_per_s": 3.92, "resistivity_times_mean_free_path_1e-16_ohm_m2": 14.9, "lowest_plasma_frequency_eV": 3.78, "highest_plasma_frequency_eV": 4.53, "resistivity_times_mean_free_path_along_best_axis_1e-16_ohm_m2": 13.2, "resistivity_times_mean_free_path_along_worst_axis_1e-16_ohm_m2": 20.1, "spin_polarisation_of_current_percent": 71}, "ground_state": {"method": "r²SCAN", "program": "dft", "energy_above_hull_meV_per_atom": 18, "magnetic_order": "ferromagnetic", "kind_of_order_is_decided_in_this_method": false}, "notes_on_the_results": {"notes": ["The plasma frequency is 4.53 eV in the ab plane and 3.78 along c, with a root mean square of 4.30.", "The resistivity times λ is 13.2 × 10⁻¹⁶ Ω m² in the ab plane and 20.1 along c, with a harmonic mean of 14.9.", "The mean plasma frequency is 3.97 eV for the majority spin and 1.65 eV for the minority spin, which add in squares. In these sums the two spins have 0.13 and 0.40 states per eV and atom, with root-mean-square velocities of 7.40 and 1.72 × 10⁵ m/s. With one relaxation time, the current's spin polarisation is 71%, in favour of the majority spin.", "The remaining notes are on the crystal's structure and ground state.", "The magnetic order is undecided, since the lowest states are too close to rank with confidence."]}, "run_times": {"this_property": ["r²SCAN single point with band energies, 10 runs (12 atoms, 784 k-points, spin-polarised): from 22 s (bands at 60 k-points) to 49 s (bands at 320 k-points) on 16 vCPUs (AMD EPYC), summing to 5.2 min.", "BoltzTraP2, band interpolation and Boltzmann transport, 4 runs (12 atoms): from 18 s (21 bands, 156 irreducible k-points) to 36 s (21 bands, 945 irreducible k-points) on 4 vCPUs (Intel Xeon), summing to 1.7 min.", "Together these used 91 vCPU-minutes."]}}